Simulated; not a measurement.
{"formula": "AgMg2GaS4", "space_group": "I-42m", "property": "Bader charges", "method": {"name": "r²SCAN, with Bader's analysis of the density", "program": "our DFT code", "known_error": "In our tests on over 100 crystals, our DFT code's and VASP's mean charges of an element differed by 0.01 e in the median, and by about 0.3 e at most, in perchlorates, where our DFT code's match a calculation with all the electrons."}, "notes": ["A Bader charge is not an oxidation state: in a salt it's usually smaller, and in an alloy it also counts how the atoms share the space.", "Our own script averages the atoms' charges, and gives any maximum of the density on a bond between two like atoms of a non-metal or metalloid to those atoms.", "The remaining notes are on the crystal's structure and ground state.", "r²SCAN puts Cu's and Ag's filled d levels too high, so such a compound's gap is typically 0.6 to 1.1 eV too narrow, and can close."], "structure": {"cell": {"a": 5.737, "c": 10.746}, "sites": [["Ag", "2a", 0, 0, 0], ["Mg", "4d", 0, 0.5, 0.25], ["Ga", "2b", 0, 0, 0.5], ["S", "8i", 0.2286, 0.2286, 0.3763]], "relaxed_in": "r²SCAN", "starting_structure": "a calculated one from the Alexandria database"}, "values": {"mean_charges_e": {"Ag": 0.41, "Mg": 1.68, "Ga": 1.34, "S": -1.28}, "mean_basin_volumes_Å3": {"Ag": 22.8, "Mg": 6.3, "Ga": 12.4, "S": 32.2}}, "ground_state": {"method": "r²SCAN", "program": "our DFT code", "energy_above_hull_meV_per_atom": 12, "magnetic_order": "none"}, "run_times": {"this_property": ["Our DFT code, r²SCAN single point with Bader charges (8 atoms, 245 k-points): 7 s on 4 vCPUs (AMD EPYC)."]}}